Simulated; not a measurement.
{"formula": "NaLaGa4S8", "space_group": "Fddd", "property": "point defect", "of": {"defect": "Na vacancy"}, "method": {"name": "HSE06 supercell at one k-point, with the atoms held where r²SCAN left them after a search in PBEsol, and corrected for its size", "program": "VASP 6.6.1, with our DFT code for the band gap and the permittivities, and pydefect 0.10.1 for the correction", "known_error": "This sort of defect wasn't checked systematically, but donors' levels deeper than 0.1 eV were 0.3 eV from measured ones on average, and anion vacancies' 0.5 eV; it binds localised holes less deeply than our study in r²SCAN, by up to 2 eV in the widest gaps."}, "notes": ["Charges from +3 to −1 were calculated, in a supercell of 56 atoms whose images lie 11.9 Å apart. There, at one mean-value k-point, away from Γ, VASP relaxed 14 defect structures with PBEsol, and then, with r²SCAN, the best at each charge that the defect held. A relaxation stops, often at its first step in the second functional, once it is predicted to gain under 4 meV more in the first or 8 meV in the second, and that gain is counted. One that runs out of steps may have up to 50 meV left. The size correction (after Kumagai and Oba) uses a static permittivity of 9.1 to 11.0 by axis.", "The remaining notes are on the crystal's structure and ground state.", "The gap in r²SCAN is typically 20 to 30% too narrow, by our tests."], "caution": "Some of these results are doubtful; see the notes after them.", "values": {"host_band_gap_eV": 3.22, "stable_charges": null, "transition_levels": [{"charges": "+1/0", "above_valence_band_eV": null, "below_conduction_band_eV": null}, {"charges": "0/-1", "above_valence_band_eV": null, "below_conduction_band_eV": null}]}, "structure": {"origin_choice": 2, "cell": {"a": 12.205, "b": 20.365, "c": 20.518}, "sites": [["Na", "16g", 0.125, 0.125, 0.3719], ["La", "8a", 0.125, 0.125, 0.125], ["La", "8b", 0.125, 0.125, 0.625], ["Ga", "32h", 0.0855, 0.3047, 0.2501], ["Ga", "32h", 0.1244, 0.2612, 0.7522], ["S", "32h", 0.0034, 0.3438, 0.4974], ["S", "32h", 0.0022, 0.0016, 0.0838], ["S", "32h", 0.0042, 0.0019, 0.5834], ["S", "32h", 0.0149, 0.0802, 0.751]], "relaxed_in": "r²SCAN", "starting_structure": "a calculated one from the Materials Project"}, "ground_state": {"method": "r²SCAN", "program": "our DFT code", "energy_above_hull_meV_per_atom": 0, "magnetic_order": "none"}, "notes_on_the_results": {"notes": ["VASP then ran HSE06 on three of the defect's structures and on the perfect cell, with the atoms held. Those are the states that were stable in r²SCAN or might become so, and the hybrid hasn't tested any other charge. The valence-band top is the perfect cell's highest level, moved by r²SCAN's step from its k-point to the true top, and the gap of 3.2 eV is HSE06's by our DFT code.", "As the Fermi level rises through the gap, the defect's charge seems to go from +1 to 0, then −1. (+1/0) isn't settled: at a charge of 0, the study in r²SCAN, with self-interaction taken out, traps its hole, and the hybrid binds it less than that study does, and by under 0.6 eV if at all, on a structure from that study. The charge of +1 may not be stable at all, since the state at a charge of 0 may lie lower. (0/−1) isn't settled: at a charge of 0, the study in r²SCAN, with self-interaction taken out, traps its hole, and the hybrid binds it less than that study does, and by under 0.6 eV if at all, on a structure from that study. Whatever that state's energy, the charges +1 and −1 cross 0.22 eV above the valence-band top and 3.00 eV below the conduction-band bottom, so the acceptor level is at least that deep.", "Counting from the valence-band top, the study from r²SCAN's energies, in the same gap, has (0/−1) at 0.52 eV. That study's energy at a charge of 0 isn't plain r²SCAN's, whose self-interaction tends to spread a carrier. The trapped hole's energy is taken from its orbital, as calculated in the same structure without that carrier.", "At a charge of −1, its 8 nearest S (at first 3.06 to 3.16 Å away) move about 0.05 Å outwards. At a charge of +1, its 8 nearest S (at first 3.06 to 3.16 Å away) move by up to 0.1 Å outwards and 0.4 Å inwards, and two S have formed a bond of 2.11 Å.", "With self-interaction taken out, the study in r²SCAN traps a hole 0.52 eV from the valence-band top, at a charge of 0. Methods can differ by half an eV or more on such a carrier, even on one structure.", "Much of the conduction-band bottom lies on La, whose 4f levels r²SCAN misplaces, so the defect's levels are less sure than usual.", "These further numbers aren't settled. A state at a charge of 0 isn't counted, since a carrier is bound less than in r²SCAN with its self-interaction taken out. If it is counted, then by HSE06's own states, at +1, 0 and −1, (+1/0) lies 0.19 eV above the valence-band top, and (0/−1) lies 0.25 eV above the valence-band top. The energy of so spread a hole depends on the cell. At its one k-point, the perfect crystal's highest filled level lies 0.12 eV below the valence-band top, and the hole gains up to 0.10 eV by exchange with itself.", "No starting structure put a second hole into the first one's distortion, so a state with two may lie lower than any here, which would deepen its level or add one.", "HSE06 often makes so wide a gap too narrow, by a few tenths of an eV or, in the widest, by over 2 eV, so levels may lie further from one edge or both than is given, and one just inside the true gap may be missed."]}, "run_times": {"this_property": ["Our DFT code, r²SCAN single point (56 atoms, 2×2×2 k-mesh): 27 s on 4 vCPUs (AMD EPYC).", "Our DFT code, HSE06 single point (56 atoms, 4 k-points): 2.7 min on 32 vCPUs (Intel Xeon).", "Our DFT code, r²SCAN single point with band energies (56 atoms, 3×3×3 k-mesh, bands at 4 k-points): 14 s on 16 vCPUs (AMD EPYC).", "Our DFT code, r²SCAN DFPT Γ-point phonons, permittivity and Born charges with their ground state (56 atoms, 16 k-points, further k-points of its own for the field's response): 8.1 min on 16 vCPUs (AMD EPYC).", "pydefect, finite-size charge corrections, 27 runs: 1 to 3 s each on 4 vCPUs (AMD EPYC), summing to 53 s.", "Its runs, timed or not, include those on the perfect crystal, and the semilocal search for the defect's structures."]}}